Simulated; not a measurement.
{"property": "adsorption energy", "adsorbate": "Si2H6", "adsorbate_name": "disilane", "adsorbate_formula": "H6Si2", "surface": "Mo(110), with half a layer of O in threefold hollows (2×1)", "series": ["Adsorption of Si2H6 on metals with adsorbed O, changing the metal, with its usual cover of O", "Adsorption of Si2H6 on the metals, nitrides and oxides that meet in selective deposition, changing the surface"], "definition": "The energy of the slab with one adsorbate, less those of the relaxed clean slab and the free adsorbate, so that a negative one means binding. It has no zero-point, thermal or spin–orbit term.", "method": "Plane-wave PAW DFT, with a dipole correction and Gaussian smearing of 0.2 eV, extrapolated to none. r²SCAN+rVV10 relaxed the slabs at a cutoff of 570 eV with a Γ-centred 3×3 mesh. rev-vdW-DF2, vdW-DF2 and RPBE each relaxed the lowest structure and its references again, with no search of its own (so a looser form may be lower in it) and with the slab scaled to its own lattice, at 510 eV (570 for vdW-DF2). The free adsorbate is in a box, at Γ with 0.01 eV of smearing. The DFT code's cutoffs are the middle of a smooth edge, and its single points have its search for lower electronic states. The slab's runs have no spin.", "slab": "The slab was cut from the bulk crystal, with 4 atomic layers. The lowest 2 are held at the bulk's places. Its cell has 64 Mo and 8 O, and one adsorbate on one side, which is 0.89 per nm².", "search": "The learned potential PET-MAD with D3 and another learned potential proposed poses from 240 starts and 48 further moves. DFT took a few steps in 10 trials, and went on to relax 2. The search was for the whole molecule, and didn't look for its reactions, whose products may lie much lower. Starts were put in contact, so a barrier may lie between the gas and a structure here.", "known_errors": "This sort of face wasn't checked against measurements. On others r²SCAN+rVV10 mostly bound small adsorbates too strongly, with mean errors of 23% for atoms, radicals and CO on bare metals, 31% for other molecules there and 41% on bare conducting compounds. Against the RPA on its own structures, on Cu, Ru, Mo and TiN, r²SCAN+rVV10 bound molecules more strongly by 0.42 eV on average (44%, in 38 cases), and atoms and radicals by 0.45 eV (12%, in 17). rev-vdW-DF2 did so by 21% and 13%. In 70 random cases, two searches that were at least as thorough as this one differed by over 0.05 eV in five (by up to 1.2 eV, or about 50%), and in a sixth only one of them found a minimum with the molecule whole. So a lower structure is missed in a few per cent or more. In 25 cases, 1.3 to 2 times the area moved the energy by 0.02 eV on average (1%), and 0.19 at most. On ten metallic faces two more held layers moved CO's and O's energies by 0.06 eV on average (2%), and by 0.13 at most.", "notes": ["The pattern of O is borrowed from W(110)."], "doubts": ["Some of these results are doubtful; see the notes after them."], "adsorption_energy_eV": {"r²SCAN+rVV10": -1.86, "rev-vdW-DF2": -1.64, "vdW-DF2": null, "RPBE": -0.48}, "why_null": {"vdW-DF2": "It didn't keep this form in that functional. It is split into 2 × SiH3 (bonded to the surface's Mo). Within the adsorbate 1 Si–Si bond opened."}, "agreement": "The 3 functionals agree on the sign. They span 1.38 eV, or 74% of r²SCAN+rVV10's value.", "in_r²SCAN+rVV10": {"geometry": {"about": "A bond here is a distance within 0.4 Å of the sum of two covalent radii, or 0.3 Å with H.", "binding": "1 of its Si is bonded to 3 Mo of the surface; 1 of its Si is bonded to 2 Mo of the surface; 2 of its H are each bonded to 1 Mo of the surface.", "bonds_to_the_surface": {"adsorbate Si (which had bonds to 3 H and 1 Si) to surface Mo (which had 1 O among its neighbours)": {"ang": [2.56, 2.59, 2.63, 2.65], "bond_index_ICOBI": [0.52, 0.36, 0.45, 0.31]}, "adsorbate H (which had bonds to 1 Si) to surface Mo (which had 1 O among its neighbours)": {"ang": [1.87, 1.88], "bond_index_ICOBI": [0.27, 0.26]}, "adsorbate Si (which had bonds to 3 H and 1 Si) to surface Mo (which had 2 O among its neighbours)": {"ang": [3.0], "bond_index_ICOBI": [0.11]}}, "height_of_its_lowest_Si_over_the_outermost_O_ang": 1.09, "its_most_changed_bonds_free_and_adsorbed_ang": {"Si–Si": [[2.335, 2.821]], "Si–H": [[1.485, 1.725], [1.485, 1.658], [1.485, 1.488], [1.485, 1.487]]}, "largest_move_in_the_slab_but_for_H_ang": {"Mo": 0.2}, "shortest_distance_to_its_periodic_images_ang": 4.85}, "parts_of_the_energy_eV": {"straining_the_slab": 0.68, "straining_the_adsorbate": 2.8, "between_its_periodic_images_without_the_slab": 0.0, "joining_the_two_in_those_shapes": -5.34}, "rVV10's_term_within_the_whole_eV": -0.54, "bader_charges_e": {"warning": "Some basins in these runs were ill defined or lay off the nuclei, so these charges are less sure than usual.", "net_on_the_adsorbate's_atoms": -0.39, "at_its_closest_bonds_before_and_after": {"adsorbate H (which had bonds to 1 Si)": [-0.68, -0.55], "surface Mo (which had 1 O among its neighbours)": [0.37, 0.46], "adsorbate Si (which had bonds to 3 H and 1 Si)": [2.05, 1.63], "surface Mo (which had 2 O among its neighbours)": [0.62, 0.65]}}, "dipole_of_the_free_adsorbate_debye": 0.0, "work_function_clean_and_covered_eV": [5.17, 5.1], "d_band_centre_of_the_clean_site_from_the_fermi_level_eV": {"Mo": -0.37}, "other_relaxed_structures": [{"binding": "It is split into SiH3 (bonded to the surface's O) and SiH3 (bonded to the surface's Mo). Within the adsorbate 1 Si–Si bond opened.", "energy_from_the_same_zero_eV": -1.34}], "structure": {"about": "In Å, from the slab's nearest atom, with z along the outward normal.", "cell_ang": [[10.891, 0.0, 0.0], [-3.63, 10.268, 0.0], [0.0, 0.0, 29.0]], "adsorbate": ["Si -0.13 -1.49 2.19", "H -0.86 -0.02 1.66", "H -1.37 -1.93 2.87", "H 0.83 -1.01 3.22", "Si 0.91 -4.11 2.24", "H 1.49 -5.61 1.84", "H -0.37 -4.57 2.85", "H 1.87 -3.78 3.32"], "nearest_atoms_of_the_slab": ["Mo 0.00 0.00 0.00", "Mo 1.83 -5.15 0.05", "Mo -2.59 -0.07 -0.03", "O 3.45 -4.25 1.12", "O -3.15 -1.71 1.07", "Mo 0.91 -2.57 0.11", "O -2.25 -4.30 1.08", "O 1.54 0.88 1.12", "O 2.55 -1.67 1.15", "Mo -1.73 -2.67 -0.06", "Mo -0.82 -5.22 -0.05", "O -1.30 -6.86 1.09", "O 4.20 -6.86 1.10", "Mo 2.76 -7.66 -0.06", "Mo 0.15 -7.78 -0.02", "O -4.02 0.86 1.09", "Mo 4.70 -5.23 -0.05"]}}, "as_the_other_functionals_relaxed_it": {"rev-vdW-DF2": {"lattice_longer_by_percent": 0.1, "bond_from_its_Si_to_Mo_ang": 2.58}, "RPBE": {"lattice_longer_by_percent": 1.0, "binding": "2 of its Si are each bonded to 2 Mo of the surface; 2 of its H are each bonded to 1 Mo of the surface.", "bond_from_its_Si_to_Mo_ang": 2.59}}, "orbital_levels_from_the_vacuum_eV": {"about": "An empty level within 1.2 eV of the vacuum is left out.", "r²SCAN+rVV10": {"free_adsorbate": {"highest_filled": -7.5}}}, "notes_on_the_results": {"doubts": ["It counts as whole, but has 1 Si–Si bond stretched by over 18%, and so has gone part of the way to a reaction."]}, "runs_below": "They are those on the slab with its adsorbate, and any that ran out of memory. The references' had like inputs, and are left out with their warnings. The first steps were stopped after six on purpose, which the DFT code can call a failure.", "run_times": ["relaxations with a learned potential, and not DFT (80 atoms): 18 s on one shared H100.", "search for poses with the learned potential PET-MAD-S 1.6.0 and D3 (80 atoms): 901 s on 16 vCPUs (AMD EPYC).", "r²SCAN+rVV10 first steps from several poses in the DFT code, 3 runs (80 atoms): 802 to 4,597 s each on 8 vCPUs (AMD EPYC, Intel Xeon).", "r²SCAN+rVV10 relaxation (80 atoms): 699 s on 8 vCPUs (AMD EPYC).", "r²SCAN+rVV10 single point, 2 runs (80 atoms): 423 to 520 s each on 16 vCPUs (Intel Xeon).", "run in the DFT code that needed more memory: 353 s on 8 vCPUs (AMD EPYC).", "rev-vdW-DF2 relaxation (80 atoms): 288 s on 8 vCPUs (AMD EPYC).", "rev-vdW-DF2 single point (80 atoms): 109 s on 16 vCPUs (Intel Xeon).", "vdW-DF2 relaxation (80 atoms): 1,298 s on 8 vCPUs (Intel Xeon).", "vdW-DF2 single point (80 atoms): 92 s on 16 vCPUs (AMD EPYC).", "RPBE relaxation (80 atoms): 250 s on 8 vCPUs (AMD EPYC).", "RPBE single point (80 atoms): 108 s on 16 vCPUs (Intel Xeon)."]}